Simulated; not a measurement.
{"formula": "Ca10O(PO4)6", "space_group": "P-6", "property": "band gap under pressure", "method": {"name": "r²SCAN, from cells of slightly less and more volume with the shape and atoms relaxed, at 0 K", "program": "dft", "known_error": "In our tests of r²SCAN on nine mostly stiff crystals without moments, the gap's dE/d ln V was on average 1.0 eV from the measured one and its dE/dP 7 meV per GPa, though a soft crystal's error per GPa can be many times that."}, "notes": ["The remaining notes are on the crystal's structure and ground state.", "The gap in r²SCAN is typically 20 to 30% too narrow, by our tests."], "caution": "Some of these results are doubtful; see the notes after them.", "structure": {"cell": {"a": 9.463, "c": 6.844}, "sites": [["Ca", "2g", 0, 0, 0.2443], ["Ca", "2h", "1/3", "2/3", 0.247], ["Ca", "3j", 0.4413, 0.103, 0], ["Ca", "3k", 0.3953, 0.3407, 0.5], ["P", "3j", 0.0794, 0.7143, 0], ["P", "3k", 0.0226, 0.3029, 0.5], ["O", "1e", "2/3", "1/3", 0], ["O", "3j", 0.0099, 0.83, 0], ["O", "3j", 0.1918, 0.4595, 0], ["O", "3k", 0.0906, 0.8836, 0.5], ["O", "3k", 0.1459, 0.4875, 0.5], ["O", "6l", 0.0242, 0.6049, 0.1831], ["O", "6l", 0.3405, 0.0911, 0.3213]], "relaxed_in": "r²SCAN", "starting_structure": "a calculated one from the Materials Project"}, "values": {"gap_slope_with_pressure_meV_per_GPa": -25.2, "gap_slope_with_log_volume_eV": 1.89, "least_direct_gap_slope_with_log_volume_eV": 1.9, "hydrostatic_bulk_modulus_GPa": 74.9}, "ground_state": {"method": "r²SCAN", "program": "dft", "energy_above_hull_meV_per_atom": 3, "band_gap_eV": 3.49, "magnetic_order": "none"}, "notes_on_the_results": {"notes": ["With 2% less and more volume (steps of 0.02 in ln V), and the shape and atoms relaxed, the pressure changes by +1.59 and −1.40 GPa, which is a bulk modulus of 74.9 GPa. Each 1% of volume changes a by 0.45% and c by 0.10%.", "The r²SCAN gap changes by −38 meV when squeezed and by +38 meV when stretched, so dE/d ln V is 1.89 eV and dE/dP is −25.2 meV per GPa.", "The gap stays direct, so the least direct gap has nearly the same slope.", "Its elastic constants didn't settle whether the structure is mechanically stable, and these results are for it with its symmetry kept."]}, "run_times": {"this_property": ["r²SCAN relaxation in a fixed cell, 7 runs (41 atoms, 96 k-points): from 28 s (2 steps) to 1.7 min (6 steps) on 16 vCPUs, summing to 5.1 min.", "r²SCAN single point with band energies, 3 runs (41 atoms, 36 k-points, bands at 32 k-points): 30 to 39 s each on 16 vCPUs (AMD EPYC), summing to 1.7 min.", "Together these used 1.8 vCPU-hours."]}}